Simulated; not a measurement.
{"material": "amorphous Sb₂₀Ge₁₄Se₆₆", "nominal_atomic_percent": {"Ge": 14.0, "Sb": 20.0, "Se": 66.0}, "how_its_cells_were_made": "A learned potential (a NEP) cooled 6 melts of about 100 atoms (starting temperature 1200 K) at 0.7 K/ps, under 0.3 GPa, and another, PET-MAD, annealed them. VASP, in r²SCAN+rVV10 without spin, then relaxed each glass's atoms and volume at 0 K. The melts were cooled under a load, which was chosen to bring six trial glasses near their measured densities. So fast a quench leaves more disorder than a real glass has, and the composition may really crystallise or unmix.", "cell": "Number 4 of 6. One cell's values scatter about the glass's.", "atoms_in_the_cell": {"Ge": 14, "Sb": 20, "Se": 66}, "structure": {"method": "A learned potential's quench, last relaxed in r²SCAN+rVV10 by our DFT code.", "cubic_cell_side_angstrom": 14.607, "positions_angstrom": {"Ge": [[11.19, 8.97, 7.87], [11.93, 2.46, 6.48], [2.41, 3.92, 6.21], [0.08, 8.41, 3.12], [5.39, 13.27, 3.09], [14.08, 10.46, 5.98], [13.98, 6.75, 0.63], [4.52, 10.43, 11.5], [4.25, 12.28, 0.34], [12.77, 1.18, 9.17], [11.55, 6.32, 12.63], [7.16, 13.14, 6.27], [10.17, 8.85, 11.57], [8.95, 3.42, 4.7]], "Sb": [[4.48, 2.69, 12.84], [13.14, 0.24, 0.66], [9.1, 0.07, 8.62], [7.49, 0.74, 11.92], [0.86, 13.56, 10.11], [7.45, 9.08, 7.25], [1.08, 3.89, 13.31], [11.28, 6.17, 5.59], [2.61, 2.39, 9.17], [9.5, 2.4, 1.35], [5.26, 6.15, 6.5], [10.91, 9.85, 0.42], [5.66, 7.15, 10.24], [3.19, 1.57, 3.26], [4.7, 13.37, 8.86], [5.26, 8.3, 14.33], [11.2, 2.42, 12.63], [1.44, 12.52, 2.57], [12.17, 12.6, 3.8], [4.61, 5.29, 1.65]], "Se": [[14.57, 1.4, 10.71], [9.64, 8.33, 2.08], [3.02, 5.88, 5.04], [14.38, 9.05, 0.87], [7.89, 13.25, 10.45], [5.61, 11.93, 13.02], [14.24, 12.69, 12.8], [0.72, 6.43, 13.35], [9.0, 2.25, 10.52], [2.06, 9.37, 4.06], [11.49, 13.94, 9.97], [9.83, 10.01, 9.56], [12.81, 9.18, 4.4], [14.55, 12.65, 5.21], [10.02, 1.42, 5.5], [12.49, 8.38, 11.89], [7.59, 13.35, 3.94], [7.63, 6.78, 8.57], [5.42, 1.76, 10.62], [5.29, 11.78, 6.82], [3.52, 7.66, 1.49], [2.91, 13.79, 11.68], [5.14, 14.41, 1.02], [13.37, 0.62, 6.95], [2.38, 14.44, 7.94], [6.7, 0.61, 7.35], [9.24, 12.43, 7.03], [12.95, 4.13, 5.23], [4.34, 3.07, 7.28], [9.92, 4.47, 2.84], [3.1, 11.27, 9.77], [12.12, 6.81, 8.01], [12.39, 2.78, 0.46], [2.02, 11.72, 0.01], [9.79, 11.84, 1.78], [6.11, 8.25, 5.16], [9.09, 3.55, 13.68], [3.39, 8.62, 12.47], [8.49, 10.24, 2.99], [11.53, 3.16, 8.72], [12.55, 4.46, 11.62], [6.76, 2.62, 4.12], [3.87, 7.32, 8.39], [2.65, 3.66, 0.82], [3.81, 14.05, 4.67], [11.65, 6.26, 0.41], [6.49, 9.61, 10.49], [12.02, 12.69, 12.29], [9.33, 6.63, 11.87], [6.01, 5.82, 14.15], [13.59, 12.01, 1.7], [1.48, 9.27, 6.33], [1.31, 2.37, 4.81], [1.3, 0.45, 1.86], [12.03, 0.47, 2.99], [4.87, 11.08, 2.32], [0.03, 6.03, 2.8], [0.91, 3.99, 8.05], [9.16, 4.92, 6.49], [12.78, 10.76, 7.91], [10.9, 13.87, 14.07], [9.77, 8.95, 5.97], [2.59, 0.88, 13.28], [2.99, 4.44, 11.59], [9.16, 10.3, 13.13], [6.81, 2.86, 1.77]]}}, "density": {"method": "The volume that VASP's r²SCAN+rVV10 gave after the learned potential's quench.", "known_error": "It was about 4% under the measured density in 32 chalcogenide glasses and films.", "g_per_cm3": 4.62}, "thermal_conductivity": {"method": "Calculated by the harmonic theory of Allen and Feldman, in r²SCAN+rVV10 without spin, by our plane-wave PAW DFT code. That relaxed the cell's atoms again at its volume, to 0.003 eV/Å, and found its force constants by perturbation theory, at 300 eV and Γ. They were interpolated to 4×4×4 wavevectors. The long-ranged forces of the Born charges are left out in this cell, where the filled and empty levels at that k-point, which may be a defect's, lie within 0.5 eV, and the levels there are smeared by 0.05 eV. A mode's diffusivity sums its couplings to the others by the heat flux, and we gave that sum's delta function a Gaussian's standard deviation of 0.37 meV, which is four spacings of the lower half of the modes. The modes have Bose–Einstein statistics, and the structure is frozen at every temperature. Anharmonicity, the long free paths of sound waves, any electrons' heat and a film's interfaces are left out.", "known_error": "It usually reads low, and it failed its check on changes. For about 35 chalcogenide glasses and films at room temperature, it gave a median of about 0.75 of the measured value, and 0.6 to 1.15 for eight in ten. Most bulk selenides read about 0.7, as did Ge₂Sb₂Te₅, the best-measured film, while one laboratory's films and two Te-rich glasses mostly read high. It followed the changes among bulk Ge–Ga–Se glasses, but among like tellurides it did worse than assuming none. Other temperatures are unchecked, and many such glasses soften or crystallise below 600 K.", "at_300_k_w_per_m_k": 0.136, "along_x_y_and_z_at_300_k_w_per_m_k": [0.13, 0.125, 0.153], "by_temperature_w_per_m_k": {"100 K": 0.124, "150 K": 0.131, "200 K": 0.134, "250 K": 0.135, "300 K": 0.136, "400 K": 0.137, "500 K": 0.137, "600 K": 0.138}}, "run_times": ["r²SCAN+rVV10 relaxation, perturbation theory and Allen–Feldman sums in our DFT code (100 atoms): 981 s on 16 vCPUs (AMD EPYC)."]}